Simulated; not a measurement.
{"formula": "Ag3SbO4", "space_group": "P4_122", "property": "band gap", "method": {"name": "HSE06, without phonons or spin–orbit coupling, but for the values that name the coupling", "program": "dft", "known_error": "In our tests on 80 compounds of Cu or Ag, HSE06 missed the measured gap by 0.35 eV on average, and was usually too narrow."}, "notes": ["The change that spin–orbit coupling makes to the gap is from HSE06 made self-consistent with it."], "structure": {"cell": {"a": 7.15, "c": 8.735}, "sites": [["Ag", "4a", 0, 0.1804, 0], ["Ag", "4a", 0, 0.7374, 0], ["Ag", "4b", 0.5, 0.7992, 0], ["Sb", "4b", 0.5, 0.2791, 0], ["O", "8d", 0.0866, 0.3047, 0.7337], ["O", "8d", 0.3042, 0.4842, 0.9799]], "relaxed_in": "r²SCAN", "starting_structure": "a calculated one from the Materials Project"}, "values": {"band_gap_eV": 1.07, "gap_type": "indirect", "valence_top_at": "A", "conduction_bottom_at": "Γ", "least_direct_gap_eV": 1.45, "least_direct_gap_at": "Γ", "band_gap_with_spin_orbit_eV": 1.04, "least_direct_gap_with_spin_orbit_eV": 1.43}, "ground_state": {"method": "r²SCAN", "program": "dft", "energy_above_hull_meV_per_atom": 6, "band_gap_eV": 0.25, "band_gap_with_spin_orbit_eV": 0.23, "magnetic_order": "none"}, "run_times": {"this_property": ["HSE06 single point (32 atoms, 32 k-points): 69 s on 16 vCPUs (AMD EPYC).", "HSE06 single point with band energies (32 atoms, 8 k-points, bands at 2 k-points): 45 s on 16 vCPUs (AMD EPYC).", "HSE06+SOC single point with band energies (32 atoms, 8 k-points, bands at 2 k-points): 3.7 min on 32 vCPUs (AMD EPYC).", "Together these used 2.5 vCPU-hours."]}}